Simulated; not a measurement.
{"formula": "CsLi2SbI6", "space_group": "R-3", "property": "refractive index and optical absorption", "method": {"name": "r²SCAN with spin–orbit coupling, by independent particles, with the shift that would give HSE06's gap without the coupling, and without excitons, local fields or phonons", "program": "dft", "known_error": "In our tests it missed 15 measured gaps of compounds of Tl, Pb or Bi by 0.4 eV on average, mostly too low, and eight refractive indices were 4% too high."}, "notes": ["Each transition is smeared by 0.1 eV, which limits how well an onset is placed.", "The onsets share the error of HSE06's gap. In our tests on 31 oxides and halides of Zn, Cd, Ga, In, Ge, Sn or Sb, HSE06's gap was nearly always narrower than the measured one, by 0.55 eV on average.", "The remaining notes are on the crystal's structure and ground state.", "The gap of a halide in r²SCAN+rVV10 is typically 25 to 35% too narrow, by our tests.", "With spin–orbit coupling a gap in r²SCAN+rVV10 is usually too narrow, so it needn't be nearer the real one than the gap without."], "structure": {"cell": {"a": 7.437, "c": 27.401}, "sites": [["Cs", "3a", 0, 0, 0], ["Li", "6c", 0, 0, 0.1665], ["Sb", "3b", 0, 0, 0.5], ["I", "18f", 0.0015, 0.3274, 0.2289]], "relaxed_in": "r²SCAN+rVV10", "starting_structure": "a calculated one from the Alexandria database"}, "values": {"refractive_index_at_long_wavelengths": 2.13, "electronic_permittivity": 4.55, "refractive_index_at_589_nm": 2.34, "refractive_index_at_589_nm_by_polarisation": {"across c": 2.37, "along c": 2.26}, "birefringence_at_long_wavelengths": 0.068, "birefringence_at_589_nm": 0.111, "abbe_number": 5.8, "onset_of_direct_absorption_at_1_per_μm_eV": 3.02, "onset_above_band_gap_eV": 0.08, "onset_of_direct_absorption_at_10_per_μm_eV": 3.02, "direct_absorption_at_589_nm_per_μm": 0, "efficiency_of_an_ideal_solar_cell_0.5_μm_thick_by_direct_absorption_percent": 4.2}, "ground_state": {"method": "r²SCAN+rVV10", "program": "dft", "energy_above_hull_meV_per_atom": 45, "magnetic_order": "none"}, "notes_on_the_results": {"notes": ["Every transition is moved up by 0.40 eV, which without the coupling would make the least direct gap 3.32 eV, as in HSE06. The coupling narrows r²SCAN's least direct gap by 0.30 eV, to 2.61 eV, which the shift makes 3.02 eV. It narrows r²SCAN's band gap by 0.34 eV, and the same change turns the 3.27 eV in HSE06 into 2.93 eV.", "Up to 10 eV, the mean ε₂, smoothed by 0.1 eV, has peaks of 6.7 at 3.6 eV, 5.4 at 4.5 eV and 5.7 at 8.2 eV.", "Sunlight (AM1.5G) offers 2.2 mA/cm² above the band gap of 2.93 eV, of which a film 500 nm thick on a mirror, with no reflection at its front, absorbs 1.8 by direct transitions. With only the radiative loss of a perfect absorber with that gap, a film's efficiency would be 4.2%.", "Without the coupling, by the same functional and shift, absorption would reach 1 per μm at 3.32 eV, which is 0.05 eV above its band gap of 3.27 eV; the index at 589 nm would be 2.29; the Abbe number would be 7.3; a film's efficiency would be 2.1%."]}, "run_times": {"this_property": ["r²SCAN single point, 2 runs (10 atoms): 10 s (25 k-points) and 21 s (100 k-points) on 4 vCPUs (Intel Xeon).", "r²SCAN single point with band energies, 2 runs (10 atoms, 25 k-points): 11 s (bands at 69 k-points) and 12 s (bands at 51 k-points) on 16 vCPUs (Intel Xeon).", "r²SCAN single point with band energies (10 atoms, 25 k-points, bands at 45 k-points): 34 s on 4 vCPUs (Intel Xeon).", "HSE06 single point with band energies (10 atoms, 25 k-points, bands at 5 k-points): 43 s on 16 vCPUs (Intel Xeon).", "r²SCAN+SOC single point with band energies (10 atoms, 25 k-points, with a search for the band edges over many further k-points): 20 s on 16 vCPUs (Intel Xeon).", "r²SCAN+SOC single point with independent-particle optics (10 atoms, 32 k-points, 864-point k-mesh for the optics, 278 bands): 8.3 min on 16 vCPUs (Intel Xeon).", "r²SCAN single point with independent-particle optics (10 atoms, 32 k-points, 864-point k-mesh for the optics, 139 bands): 68 s on 16 vCPUs (Intel Xeon).", "r²SCAN single point with independent-particle optics (10 atoms, 49 k-points, 139 bands, k·p interpolation between the k-points): 79 s on 4 vCPUs (Intel Xeon).", "Together these used 3.0 vCPU-hours."]}}